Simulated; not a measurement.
{"formula": "C15H16N4O", "space_group": "P-1", "property": "band gap", "method": {"name": "HSE06, without phonons or spin–orbit coupling, but for the values that name the coupling", "program": "dft", "known_error": "In our tests on crystals of molecules or rare-gas atoms, HSE06's gap was 2 to 4.6 eV narrower than our G₀W₀'s and 3.8 narrower than one measured band gap, though 0.3 above one edge of absorption."}, "notes": ["Coordinates of k are in the reciprocal axes of the conventional cell."], "structure": {"cell": {"a": 6.221, "b": 8.366, "c": 13.401, "alpha": 102.95, "beta": 94.24, "gamma": 107.06}, "sites": [["C", "2i", 0.0517, 0.1567, 0.4121], ["C", "2i", 0.0801, 0.875, 0.3353], ["C", "2i", 0.1231, 0.1642, 0.7309], ["C", "2i", 0.1509, 0.8825, 0.6538], ["C", "2i", 0.1584, 0.6059, 0.1355], ["C", "2i", 0.1664, 0.0367, 0.407], ["C", "2i", 0.198, 0.746, 0.3343], ["C", "2i", 0.2189, 0.6303, 0.2424], ["C", "2i", 0.238, 0.0434, 0.7249], ["C", "2i", 0.2873, 0.1216, 0.1633], ["C", "2i", 0.3263, 0.506, 0.2488], ["C", "2i", 0.3254, 0.1978, 0.9946], ["C", "2i", 0.3424, 0.6767, 0.8643], ["C", "2i", 0.3986, 0.2632, 0.1113], ["C", "2i", 0.4262, 0.5006, 0.3479], ["H", "2i", 0.0709, 0.6719, 0.0949], ["H", "2i", 0.1173, 0.2807, 0.4691], ["H", "2i", 0.1027, 0.091, 0.1517], ["H", "2i", 0.1409, 0.1547, 0.9741], ["H", "2i", 0.1943, 0.2908, 0.785], ["H", "2i", 0.2423, 0.7896, 0.6485], ["H", "2i", 0.2699, 0.5817, 0.9067], ["H", "2i", 0.2807, 0.7868, 0.8891], ["H", "2i", 0.3231, 0.065, 0.4586], ["H", "2i", 0.2845, 0.6218, 0.7815], ["H", "2i", 0.3483, 0.1596, 0.246], ["H", "2i", 0.3275, 0.0047, 0.1284], ["H", "2i", 0.3977, 0.076, 0.7751], ["H", "2i", 0.3848, 0.0873, 0.9677], ["H", "2i", 0.3999, 0.2961, 0.9548], ["H", "2i", 0.4401, 0.6178, 0.5018], ["O", "2i", 0.4654, 0.5948, 0.6323], ["N", "2i", 0.2179, 0.4763, 0.0817], ["N", "2i", 0.2843, 0.739, 0.4246], ["N", "2i", 0.3195, 0.415, 0.1499], ["N", "2i", 0.3912, 0.6218, 0.4273]], "relaxed_in": "r²SCAN+rVV10", "starting_structure": "a measured one from the Crystallography Open Database"}, "values": {"band_gap_eV": 4.06, "gap_type": "direct", "valence_top_at": "zone-boundary point k = (0, 0.5, −0.5)", "conduction_bottom_at": "zone-boundary point k = (0, 0.5, −0.5)", "least_direct_gap_eV": 4.06, "band_gap_with_spin_orbit_eV": 4.06}, "ground_state": {"method": "r²SCAN+rVV10", "program": "dft", "energy_above_hull_meV_per_atom": 197, "band_gap_eV": 3.3, "magnetic_order": "none"}, "notes_on_the_results": {"notes": ["Spin–orbit coupling doesn't change the gap in r²SCAN on this structure, and so is taken not to change HSE06's.", "The remaining notes are on the crystal's structure and ground state.", "Its volume ends 6% smaller than in the measured structure from which it began. The calculation leaves out thermal and zero-point expansion."]}, "run_times": {"this_property": ["HSE06 single point with band energies (72 atoms, 12 k-points, bands at 6 k-points): 24 s on 32 vCPUs (Intel Xeon).", "r²SCAN single point, 2 runs (72 atoms): 8 s (18 k-points) and 41 s (80 k-points) on 16 vCPUs (Intel Xeon).", "r²SCAN single point with band energies, 3 runs (72 atoms, 18 k-points): from 8 s (bands at 15 k-points) to 53 s (bands at 109 k-points) on 16 vCPUs, summing to 92 s.", "r²SCAN+SOC single point with band energies (72 atoms, 18 k-points, with a search for the band edges over many further k-points): 29 s on 16 vCPUs (Intel Xeon).", "Together these used 58 vCPU-minutes.", "Of these, the runs added for a study of the band edges with spin–orbit coupling (methods run: r²SCAN, r²SCAN+SOC) used 45 vCPU-minutes.", "A calculation may also rest on runs that weren't added for it."]}}